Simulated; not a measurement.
{"formula": "RbIO2Cl2", "space_group": "Cmcm", "property": "spin–orbit splittings at the band edges", "method": {"name": "r²SCAN with spin–orbit coupling", "program": "dft", "known_error": "In our tests on 11 semiconductors with no atom heavier than tellurium, r²SCAN's split-off energies were typically 5% under the measured ones (in Carrier and Wei, arXiv:cond-mat/0403409), while its gaps are usually too narrow, and its spin splittings have had only one test against measurement (Sakano et al., arXiv:1205.3005)."}, "notes": ["The bands, and so the gap, were made self-consistent with spin–orbit coupling, with no atom moved.", "The crystal has an inversion, which with time reversal keeps every level twofold, so no band's spins are split.", "Coordinates of k are in the reciprocal axes of the conventional cell.", "The remaining notes are on the crystal's structure and ground state.", "The gap of a halide in r²SCAN+rVV10 is typically 25 to 35% too narrow, by our tests."], "values": {"r²SCAN_gap_without_the_coupling_eV": 3.75, "r²SCAN_gap_with_the_coupling_eV": 3.69, "valence_top_at": "near k = (0.42, 0, 0.5)", "conduction_bottom_at": "Γ", "valence_spin_splitting_meV": 0, "valence_spin_splitting_coefficient_α_eV_Å": 0, "conduction_spin_splitting_meV": 0, "conduction_spin_splitting_coefficient_α_eV_Å": 0}, "structure": {"cell": {"a": 10.143, "b": 8.163, "c": 7.829}, "sites": [["Rb", "4a", 0, 0, 0], ["I", "4c", 0, 0.4703, 0.25], ["Cl", "8g", 0.2505, 1.0056, 0.25], ["O", "8f", 0, 0.3325, 0.073]], "relaxed_in": "r²SCAN+rVV10", "starting_structure": "a calculated one from the Open Quantum Materials Database"}, "ground_state": {"method": "r²SCAN+rVV10", "program": "dft", "energy_above_hull_meV_per_atom": 70, "magnetic_order": "none"}, "notes_on_the_results": {"notes": ["Without the coupling, neither edge is a threefold level that lies clear of the other bands, so no split-off energy is given."]}, "run_times": {"this_property": ["r²SCAN single point, 2 runs (12 atoms): 14 s (32 k-points) and 25 s (128 k-points) on 4 vCPUs (Intel Xeon).", "r²SCAN single point with band energies (12 atoms, 32 k-points, bands at 58 k-points): 8 s on 16 vCPUs (Intel Xeon).", "r²SCAN single point with band energies (12 atoms, 32 k-points, bands at 27 k-points): 19 s on 4 vCPUs (Intel Xeon).", "r²SCAN+SOC single point with band energies (12 atoms, 32 k-points, with a search for the band edges over many further k-points): 14 s on 16 vCPUs (Intel Xeon).", "Together these used 9.7 vCPU-minutes."]}}